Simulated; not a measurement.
{"formula": "TlCdZrF7", "space_group": "Cmcm", "property": "effective masses", "method": {"name": "r²SCAN without spin–orbit coupling or phonons, as the bare bands' conductivity masses, averaged over each edge's carriers at 300 K", "program": "The DFT code and BoltzTraP2 26.3.1"}, "notes": ["A carrier's mass is the harmonic mean over directions.", "The distance to the next band is the least at one k-point, among the states within 0.1 eV of the edge.", "Spin–orbit coupling on its heavy atoms can change the masses markedly.", "Coordinates of k are in the reciprocal axes of the conventional cell.", "The remaining notes are on the crystal's structure and ground state.", "The gap of a halide in r²SCAN is typically 25 to 35% too narrow, by our tests.", "With spin–orbit coupling a gap in r²SCAN is usually too narrow, so it needn't be nearer the real one than the gap without."], "caution": "Some of these results are doubtful; see the notes after them.", "values": {"electron_mass_mₑ": 1.0, "electron_masses_by_direction_mₑ": {"along c": 0.79, "along a": 1.2, "along b": 1.2}, "electron_density_of_states_mass_mₑ": 1.7, "effective_density_of_conduction_states_at_300_K_per_cm3": 5.6e+19, "conduction_bottom_at": "zone-boundary point k = (0, 1, 0)", "distance_to_the_next_conduction_band_eV": 0.5, "hole_mass_mₑ": 5.5, "hole_masses_by_direction_mₑ": {"along b": 2.6, "along a": 8.3, "along c": 19}, "hole_density_of_states_mass_mₑ": 11, "effective_density_of_valence_states_at_300_K_per_cm3": 9.5e+20, "valence_top_at": "zone-boundary point k = (0, 1, 0)", "distance_to_the_next_valence_band_eV": 0.0}, "structure": {"cell": {"a": 6.835, "b": 11.073, "c": 8.512}, "sites": [["Tl", "4a", 0, 0, 0], ["Cd", "4c", 0, 0.3077, 0.25], ["Zr", "4c", 0, 0.693, 0.25], ["F", "4c", 0, 0.5094, 0.25], ["F", "8f", 0, 0.2962, 0.5132], ["F", "8g", 0.1774, 0.8493, 0.25], ["F", "8g", 0.2043, 0.1413, 0.25]], "relaxed_in": "r²SCAN", "starting_structure": "a calculated one from the Materials Project"}, "ground_state": {"method": "r²SCAN", "program": "dft", "energy_above_hull_meV_per_atom": 2, "magnetic_order": "none"}, "notes_on_the_results": {"notes": ["Two bands meet at the valence top."], "on_the_method": {"known_error": "We have no test on bands as narrow as its holes', whose masses depend strongly on the functional, and whose real carriers often hop as small polarons."}}, "run_times": {"this_property": ["r²SCAN single point with band energies, 5 runs (20 atoms, 36 k-points): from 10 s (bands at 37 k-points) to 24 s (bands at 320 k-points) on 16 vCPUs (AMD EPYC), summing to 93 s.", "BoltzTraP2, band interpolation and Boltzmann transport (20 atoms, 6 bands, 476 irreducible k-points): 4 s on 4 vCPUs (Intel Xeon).", "Together these used 25 vCPU-minutes."]}}